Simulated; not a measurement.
{"formula": "BaRh2Ga9", "space_group": "P6/mmm", "property": "electric field gradients and quadrupole couplings", "method": {"name": "r²SCAN", "program": "dft", "known_error": "In our tests on 74 crystals, 83 quadrupole couplings of various elements lay typically 10% from the measured ones, and within 25% four times in five, though small ones can be far off."}, "notes": ["The gradients are for atoms at rest. Vzz is the tensor's principal value of largest size. A coupling is the size of eQVzz/h, for the isotope's tabulated quadrupole moment Q (Stone, IAEA, INDC(NDS)-0833, 2021). A site's number counts its element's sites in the structure's order."], "caution": "Some of these results are doubtful; see the notes after them.", "values": {"sites": {"Ba": {"Vzz_1e21_V_per_m2": -0.18, "asymmetry": 0.0, "isotope": "137Ba", "quadrupole_coupling_size_MHz": 1.05, "highest_NQR_line_MHz": 0.527}, "Rh": {"Vzz_1e21_V_per_m2": -1.8, "asymmetry": 0.0}, "Ga1": {"Vzz_1e21_V_per_m2": -18.8, "asymmetry": 0.29, "Vzz_axis": "at right angles to c (towards a neighbouring Rh)", "isotope": "69Ga", "quadrupole_coupling_size_MHz": 77.9, "highest_NQR_line_MHz": 39.5}, "Ga2": {"Vzz_1e21_V_per_m2": 2.75, "asymmetry": 0.15, "Vzz_axis": "at right angles to c", "isotope": "69Ga", "quadrupole_coupling_size_MHz": 11.4, "highest_NQR_line_MHz": 5.7}}}, "structure": {"cell": {"a": 8.087, "c": 4.009}, "sites": [["Ba", "1a", 0, 0, 0], ["Rh", "2c", "1/3", "2/3", 0], ["Ga", "3f", 0.5, 0, 0], ["Ga", "6m", 0.2068, 0.4136, 0.5]], "relaxed_in": "r²SCAN", "starting_structure": "a calculated one from the Alexandria database"}, "ground_state": {"method": "r²SCAN", "program": "dft", "energy_above_hull_meV_per_atom": 17, "magnetic_order": "none"}, "notes_on_the_results": {"notes": ["By Löwdin's projections, Ga1's p orbital along the axis of Vzz holds 0.83 electrons, and the two across it 0.57 each on average; Ga2's p orbital along the axis of Vzz holds 0.65 electrons, and the two across it 0.70 each on average. These counts move charge from anions to cations, so they compare only between sites with like neighbours, and to about 0.03 electron. In our tests such counts followed large changes of a gradient, but not always those of about 10%.", "At Ba and Rh, a coarser mesh of k-points may change the gradient by up to a quarter, or by 0.04 × 10²¹ V/m² where it is small."]}, "run_times": {"this_property": ["r²SCAN single point with electric field gradients (12 atoms, 1,024 k-points): 12 s on 16 vCPUs (AMD EPYC).", "r²SCAN single point with electric field gradients (12 atoms, 432 k-points): 27 s on 4 vCPUs (AMD EPYC).", "r²SCAN single point (12 atoms, 432 k-points): 34 s on 4 vCPUs (AMD EPYC).", "Together these used 7.3 vCPU-minutes."]}}